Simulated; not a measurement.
{"formula": "Sn3O4", "space_group": "P4_2/mbc", "property": "point defect", "of": {"defect": "O vacancy", "site": ["O", "8g", 0.3314, 0.8314, 0.25]}, "method": {"name": "r²SCAN supercell at one k-point, searched from several starting structures in PBEsol, corrected for its size, and set against HSE06's band edges", "program": "VASP 6.6.1, with our DFT code for the band edges and the permittivity, and pydefect 0.10.1 for the correction", "known_error": "Seven anion vacancies' levels were 0.6 eV from measured ones on average; formation energies were 0.5 eV off for Schottky and Frenkel pairs, nearly all in halides, and a like calculation of neutral oxygen vacancies was 0.8 eV off."}, "notes": ["O₂ is taken as no richer than at 1000 K and 1 bar, and all else is at 0 K.", "The remaining notes are on the crystal's structure and ground state.", "The gap in r²SCAN is typically 20 to 30% too narrow, by our tests."], "caution": "Some of these results are doubtful; see the notes after them.", "structure": {"cell": {"a": 8.678, "c": 6.222}, "sites": [["Sn", "4d", 0, 0.5, 0.25], ["Sn", "8h", 0.1482, 0.1657, 0], ["O", "8g", 0.3314, 0.8314, 0.25], ["O", "8h", 0.1002, 0.6246, 0]], "relaxed_in": "r²SCAN", "starting_structure": "a guess, made by putting other elements into another crystal's structure, and relaxing or resizing it with learned potentials"}, "values": {"host_band_gap_eV": 2.35, "stable_charges": [2, 1, 0, -1, -2], "further_charges_may_be_stable": true, "transition_levels": [{"charges": "+2/+1", "above_valence_band_eV": 0.54, "below_conduction_band_eV": 1.81}, {"charges": "+1/0", "above_valence_band_eV": 0.66, "below_conduction_band_eV": 1.69}, {"charges": "0/-1", "above_valence_band_eV": 1.99, "below_conduction_band_eV": 0.36}, {"charges": "-1/-2", "above_valence_band_eV": 2.27, "below_conduction_band_eV": 0.09}], "formation_energy_with_fermi_level_at_valence_band_top_eV": {"+2": 0.15, "+1": 0.69, "0": 1.36, "-1": 3.35, "-2": 5.62}, "formation_energy_with_fermi_level_in_mid_gap_eV": 1.36, "growth_for_these_energies": {"favours_the_defect": "most", "chemical_potentials_from_elements_at_0_K_eV": {"O": -2.8}, "in_equilibrium_with": ["the phases into which the crystal would decompose, in its place", "elemental Sn", "solid SnO₂ from the Materials Project"]}, "unpaired_electrons": {"+2": 0, "+1": 1, "0": 0, "-1": 1, "-2": 0}, "capture_of_a_carrier": {"charge_before": 1, "captures": "electron", "zero_phonon_line_eV": 1.69, "relaxation_energy_eV": 0.72, "mean_phonon_energy_meV": 34, "huang_rhys_factor": 21.0, "classical_barrier_to_nonradiative_capture_eV": 0.33, "emission_peak_if_radiative_eV": 0.97, "emission_width_at_300_K_eV": 0.49}}, "ground_state": {"method": "r²SCAN", "program": "our DFT code", "energy_above_hull_meV_per_atom": 38, "magnetic_order": "none"}, "notes_on_the_results": {"notes": ["Charges from +2 to −2 were calculated, in a supercell of 56 atoms whose images lie 10.7 Å apart. There, at one mean-value k-point, away from Γ, VASP relaxed 16 defect structures with PBEsol, and then, with r²SCAN, the best at each charge that the defect held. A relaxation stops, often at its first step in the second functional, once it is predicted to gain under 4 meV more in the first or 8 meV in the second, and that gain is counted. One that runs out of steps may have up to 50 meV left. The size correction (after Kumagai and Oba) uses a static permittivity of 11.0 to 14.0 by axis. Of two sites it is on the one that is lowest at a charge of 0, by 0.10 eV in PBEsol. Its other charges were started only there, and on another site its levels may differ.", "Aligned by the mean electrostatic potential, HSE06's valence-band top lies 0.31 eV below r²SCAN's, and its conduction-band bottom 0.21 eV above r²SCAN's, whose gap is 1.84 eV with the supercell's settings. These values leave out spin–orbit coupling, which hardly changes the ground state's gap. Unless it is said below, a deep level stays put while those edges move, so its depth changes by that edge's shift.", "At a charge of 0, its 3 nearest Sn (at first 2.07 to 2.13 Å away) move about 0.15 Å inwards. At a charge of −1, with one unpaired electron and 45% of the atoms' spin on two Sn, its 3 nearest Sn (at first 2.07 to 2.13 Å away) move by up to 0.4 Å inwards. At a charge of +1, with one unpaired electron and 50% of the atoms' spin on three Sn, its 3 nearest Sn (at first 2.07 to 2.13 Å away) move by up to 0.1 Å outwards and 0.2 Å inwards. At a charge of +2, its 3 nearest Sn (at first 2.07 to 2.13 Å away) move by up to 0.3 Å outwards and 0.2 Å inwards. At a charge of −2, its 3 nearest Sn (at first 2.07 to 2.13 Å away) move by up to 0.2 Å outwards and 0.7 Å inwards, and two Sn have formed a bond of 3.28 Å.", "These energies put the crystal 38 meV per atom above its competing phases of other formulas, so it is taken as level with them, which narrows the chemical potentials' range or fixes them.", "At a charge of +1 the defect can capture an electron from the conduction-band bottom, which frees 1.69 eV. The atoms then move, by 5.2 amu^½ Å in mass-weighted distance, and give 0.72 eV to phonons, so the emission peaks at 0.97 eV. Of that relaxation, 0.22 eV is the correction for the cell's size, mostly for the ions' polarisation beyond it. The motion and its forces are only those within the cell. By the forces that set off that motion, the phonons' mean energy is 34 meV, and so the Huang–Rhys factor is 21. That makes the band 0.37 eV wide at half its height in the cold, and 0.49 eV at 300 K. The two states' parabolas cross 0.33 eV up, which is the classical barrier to capture without light. Any error in HSE06's gap passes into these energies. Stiff modes rule the phonons' mean energy, so the Huang–Rhys factor is a lower bound. In our tests in GaN, this method's emission peaks were 0.15 to 0.9 eV too low.", "That near the conduction-band bottom, and at so high a charge, (−1/−2) may not lie in the gap at all, given the error of the correction for the cell's size.", "A separate search, for the crystal's doping limits, found this defect lower, with a formation energy at the valence-band top of 5.36 eV at a charge of −2, though perhaps on another site. So a stable charge or a level may be missing or wrong here.", "The level (−1/−2) lies inside r²SCAN's own conduction band, and would leave the gap if it moved with that edge to HSE06's. The charge +1 is stable by only 0.06 eV, which is within this method's error, so it may not be stable at all."]}, "run_times": {"this_property": ["Our DFT code, r²SCAN single point (28 atoms, 24 k-points): 18 s on 4 vCPUs (AMD EPYC).", "Our DFT code, HSE06 single point with band energies (28 atoms, 36 k-points, bands at 1 k-point): 2.6 min on 16 vCPUs (AMD EPYC).", "Our DFT code, r²SCAN single point with band energies (28 atoms, 54 k-points, bands at 4 k-points): 30 s on 4 vCPUs (AMD EPYC).", "Our DFT code, r²SCAN DFPT Γ-point phonons, permittivity and Born charges with their ground state (28 atoms, 45 k-points, further k-points of its own for the field's response): 2.0 min on 16 vCPUs (AMD EPYC).", "pydefect, finite-size charge corrections, 17 runs: 2 s each on 4 vCPUs (Intel Xeon), summing to 34 s.", "Its runs, timed or not, include those on the perfect crystal, and any on an element, but not those behind its hull of competing phases."]}}